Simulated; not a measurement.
{"formula": "Pd9Al2Te", "space_group": "P4/mmm", "property": "Bader charges", "method": {"name": "r²SCAN, with Bader's analysis of the density", "program": "our DFT code", "known_error": "In our tests on over 100 crystals, our DFT code's and VASP's mean charges of an element differed by 0.01 e in the median, and by about 0.3 e at most, in perchlorates, where our DFT code's match a calculation with all the electrons."}, "notes": ["Sites are numbered by element in the order of the structure's list, and are given only where an element's atoms differ by 0.05 e or more.", "A Bader charge is not an oxidation state: in a salt it's usually smaller, and in an alloy it also counts how the atoms share the space.", "Our own script averages the atoms' charges, and gives any maximum of the density on a bond between two like atoms of a non-metal or metalloid to those atoms.", "Electrons between the atoms, as in an electride, count as an atom's unless the density has a maximum there.", "The values leave out spin–orbit coupling."], "structure": {"cell": {"a": 3.941, "c": 11.757}, "sites": [["Pd", "1a", 0, 0, 0], ["Pd", "2e", 0, 0.5, 0.5], ["Pd", "2g", 0, 0, 0.3381], ["Pd", "4i", 0, 0.5, 0.1784], ["Al", "2h", 0.5, 0.5, 0.3433], ["Te", "1c", 0.5, 0.5, 0]], "relaxed_in": "r²SCAN", "starting_structure": "a calculated one from the Alexandria database"}, "values": {"mean_charges_e": {"Pd": -0.42, "Al": 1.72, "Te": 0.37}, "charges_of_unlike_sites_e": {"Pd1": -0.14, "Pd2": -0.67, "Pd3": -0.48, "Pd4": -0.34}, "mean_basin_volumes_Å3": {"Pd": 16.6, "Al": 7.5, "Te": 18.6}}, "ground_state": {"method": "r²SCAN", "program": "our DFT code", "energy_above_hull_meV_per_atom": 57, "magnetic_order": "none"}, "run_times": {"this_property": ["Our DFT code, r²SCAN single point with Bader charges (12 atoms, 486 k-points): 44 s on 4 vCPUs (Intel Xeon)."]}}